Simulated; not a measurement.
{"formula": "Na2InPuTe4", "space_group": "P2/m", "property": "orbital make-up of the electronic states", "method": {"name": "r²SCAN+rVV10, with Löwdin's projections of the states", "program": "our DFT code", "known_error": "In our tests on 61 crystals, our DFT code and VASP agreed within 0.05 eV on a centre and 1 point on a share nine times in ten, but another choice of orbitals often changes a share by 10 to 60% of itself, and typically moves a centre by 0.1 eV, or by 0.3 for an early metal's d and 0.7 for a metal's p."}, "notes": ["Our DFT code projects the states on free atoms' orbitals, made orthogonal by Löwdin's method, and our own script averages over energy, so counts and shares are approximate.", "A shell's centre is the mean energy of the middle 80% of its filled states, over all its element's atoms, and its marks are the means around their 10% and 90% points. Its count includes its share of the bonds, so a formally empty shell has one too.", "Energies are from the Fermi level, and states are counted down to −12 eV, or −17 for In 5s, In 5p, Pu 6d, Te 5s and Te 5p. A shell may have gaps between its marks, so its centre is a mean and needn't be a level. Weight in a distant band can pull a mark far out, and the centre too.", "In reality the 5f states of Pu are much changed by spin–orbit coupling and by correlation, which are left out, so their figures are only a rough guide.", "Densities of states are of both spins, and are converged to about 5%, except beside narrow peaks and in dips. Those at the Fermi level are averaged over about 0.1 eV, so beside a steep edge they take in its tail.", "The rest of the states lies in shells that aren't named, such as most elements' outer s, or in no orbital, as between the atoms. Most metals' empty p shells aren't projected on, so their neighbours' counts and shares take in part of that weight.", "The d shell of Pu is wide enough to take in part of the neighbours' states, so its weight in the filled states and at the Fermi level can be too high.", "These states are calculated without spin–orbit coupling, which would split In 5p and Te 5p.", "The remaining notes are on the crystal's structure and ground state.", "A partly filled 5f shell has several states in r²SCAN, and a calculation can end in one that is up to 0.1 eV per atom above the lowest, with another gap and another ranking of the magnetic orders. In our tests, r²SCAN's volumes for metals with moments on plutonium ran from 6% too small to 10% too large.", "The ground state's moments on plutonium are the spins alone, without the orbital moments that spin–orbit coupling brings. The real moments on plutonium, and their order, may be quite different, and in many such metals they vanish.", "DFT can miss strong correlation in the 5f bands of plutonium, so the real states at the Fermi level may be quite different.", "r²SCAN+rVV10 can give a metal moments that are too large, or that the real one lacks, and can choose the wrong order."], "caution": "The crystal's structure or ground state is in some doubt; see the notes after the results.", "structure": {"cell": {"a": 7.677, "b": 4.375, "c": 7.864, "beta": 109.05}, "sites": [["Na", "1a", 0, 0, 0], ["Na", "1e", 0.5, 0.5, 0], ["In", "1f", 0, 0.5, 0.5], ["Pu", "1g", 0.5, 0, 0.5], ["Te", "2m", 0.2302, 0, 0.727], ["Te", "2n", 0.2499, 0.5, 0.2598]], "relaxed_in": "r²SCAN+rVV10", "starting_structure": "a calculated one from the Alexandria database"}, "values": {"filled_shells": {"In 5s": {"electrons_per_atom": 1.1, "centre_eV": -5.83, "lower_mark_eV": -10.1, "upper_mark_eV": -3.6}, "In 5p": {"electrons_per_atom": 1.7, "centre_eV": null, "lower_mark_eV": null, "upper_mark_eV": -2.0}, "Pu 6d": {"electrons_per_atom": 2.1, "centre_eV": null, "lower_mark_eV": null, "upper_mark_eV": -1.4}, "Pu 5f": {"electrons_per_atom": 5.3, "centre_eV": -0.94, "lower_mark_eV": -1.9, "upper_mark_eV": -0.4}, "Te 5s": {"electrons_per_atom": 1.7, "centre_eV": -10.72, "lower_mark_eV": -11.3, "upper_mark_eV": -8.9}, "Te 5p": {"electrons_per_atom": 4.6, "centre_eV": -2.17, "lower_mark_eV": -3.9, "upper_mark_eV": -1.0}}, "states_at_the_fermi_level_per_eV_per_atom": 0.12, "mean_states_per_eV_per_atom_in_ranges_from_the_fermi_level": {"−1.5 to 0 eV": 0.83, "−0.3 to 0 eV": 0.092, "0 to 0.3 eV": 0.1, "0 to 1.5 eV": 0.33}, "shares_at_the_fermi_level_percent": {"Te 5p": 47, "Pu 5f": 20, "In 5s": 17, "Pu 6d": 8, "Te 5s": 1, "In 5p": 1, "the rest": 5}, "states_at_the_fermi_level_per_eV_per_atom_of_its_element": {"In 5s": 0.17, "In 5p": 0.008, "Pu 6d": 0.083, "Pu 5f": 0.19, "Te 5s": 0.003, "Te 5p": 0.12}}, "ground_state": {"method": "r²SCAN+rVV10", "program": "our DFT code", "energy_above_hull_meV_per_atom": 43, "magnetic_order": "antiferromagnetic", "kind_of_order_is_decided_in_this_method": false}, "notes_on_the_results": {"notes": ["Part of In 5p lies far down, among the s bands, which pull its lower mark down to −11.0 eV, and can pull its centre too, which comes out at −4.88 eV, so neither is given as a value.", "Part of Pu 6d lies far down, among the s bands, which pull its lower mark down to −10.7 eV, and can pull its centre too, which comes out at −3.87 eV, so neither is given as a value.", "Within 1.5 eV of the Fermi level the density of states, per eV and atom and averaged over about 0.1 eV, is highest (1.46) at the lower end of that range. Within 1.5 eV of the Fermi level it is lowest (0.009) at +1.45 eV.", "The remaining notes are on the crystal's structure and ground state.", "The magnetic order is undecided, since the lowest states are too close to rank with confidence.", "Spin–orbit coupling takes the ground state's density of states at the Fermi level from 0.12 to 0.18 per eV per atom."]}, "run_times": {"this_property": ["Our DFT code, r²SCAN+rVV10 single point with density of states (16 atoms, 120 k-points, 675-point k-mesh for the density of states, spin-polarised): 6.9 min on 16 vCPUs (Intel Xeon)."]}}